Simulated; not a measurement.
{"formula": "YSc2Al2", "space_group": "Cmcm", "property": "optical response and colour of a metal", "method": {"name": "r²SCAN", "program": "dft", "known_error": "In our tests on 21 metals, its reflectance near 633 nm missed the measured one by 4 percentage points in the median, but by 19 to 28 in copper, TiN and AuAl₂, and in an earlier test by 38 in VN."}, "notes": ["The spectrum is that of independent particles, without local fields or spin–orbit coupling. The free electrons' damping isn't calculated, but taken as 0.1 eV. The transitions between bands are smeared by 0.1 eV, and their lifetimes, which would smooth peaks and dips, are left out.", "A reflectance is a flat surface's at normal incidence, and the colour is that of its mirror reflection in daylight. They and ε are means over polarisations. The film is free-standing and has that mean ε, and the sunlight is AM1.5G. The sphere is far smaller than the wavelength, and a value for a range is a mean over photon energy. The dip is the lowest clear local minimum from 390 to 750 nm, and its place is only rough.", "The lowest plasmon is taken as the first energy at which ε₁ rises through zero with an ε₂ under 2, or under 5 if that zero is sharp. The strongest peak of energy loss can lie far higher. Over 8 eV ε₁ often grazes zero, so the plasmon can be many eV wide, and another zero could have counted. Its energy hasn't been tested against measurement."], "values": {"unscreened_plasma_energy_of_free_electrons_eV": 2.75, "least_unscreened_plasma_energy_over_polarisations_eV": 1.93, "polarisation_of_plasmon_and_onset": "along c", "lowest_plasmon_eV": 13.58, "interband_onset_eV": null, "reflectance_percent": {"450 nm": 52, "550 nm": 58, "633 nm": 58, "650 nm": 58}, "permittivity_at_633_nm": {"ε1": -0.35, "ε2": 26}, "dip_in_reflectance": {"wavelength_nm": 450, "reflectance_percent": 52}, "interband_ε2": {"0.5 eV": 37, "0.75 eV": 26, "1 eV": 27, "1.25 eV": 29, "1.5 eV": 33, "2 eV": 26, "3 eV": 15, "5 eV": 5.7}, "plasmonic_quality_−ε1/ε2_at_633_nm": 0.01, "colour_CIELAB": {"L*": 80, "a*": -1, "b*": 4, "C*": 4}, "sunlight_absorbed_by_an_opaque_piece_percent": 43, "daylight_through_a_10_nm_film_percent": 20, "width_of_hyperbolic_range_eV": 0.0, "absorption_of_a_small_sphere_in_water_um2_per_um3": {"400 to 700 nm": 14, "700 to 1350 nm": 3.8}, "mean_interband_ε2_from_800_to_2500_nm": 29}, "structure": {"cell": {"a": 3.475, "b": 25.445, "c": 4.989}, "sites": [["Y", "4c", 0, 0.1455, 0.25], ["Sc", "4c", 0, 0.7635, 0.25], ["Sc", "4c", 0, 0.9505, 0.25], ["Al", "4c", 0, 0.3555, 0.25], ["Al", "4c", 0, 0.5439, 0.25]], "relaxed_in": "r²SCAN", "starting_structure": "a calculated one from the Alexandria database"}, "ground_state": {"method": "r²SCAN", "program": "dft", "energy_above_hull_meV_per_atom": 61, "magnetic_order": "none"}, "notes_on_the_results": {"notes": ["The free electrons' plasma energy is 2.75 eV (2.8 along a, 1.9 along b and 3.4 along c). The plasmon is given for light polarised along c, where the crystal conducts best. That polarisation's ε₁ first rises through zero at 0.68 eV, but with an ε₂ of 24 that is too damped to count as a plasmon. The lowest zero that is sharp, or has little loss, is the plasmon at 13.58 eV.", "Up to 8 eV, the mean ε₂ of the transitions between bands has local peaks of 33 at 1.5 eV and 6.7 at 6.2 eV. For light polarised along c, the ε₂ of the transitions between bands is already over 1 at 0.3 eV, the lowest energy that is looked at, so no onset is given. A clear window, in which it stays under 1 just above the plasmon, is looked for only where the plasmon lies under 5 eV.", "At 633 nm, by axis, ε is −1.2 + 27i along a, −2.3 + 24i along b and 2.4 + 27i along c. Depending on the polarisation, it reflects 59% along a, 59% along b and 57% along c, a contrast of 2 points.", "The absorption of a small sphere of it in water has no strong, clear peak between 0.5 and 5 eV, but rises to 91 μm² per μm³ by 5 eV. The sphere's plasmon needs ε₁ near −3.5 and a small ε₂.", "From 1.65 eV to 2.03 eV, ε₁ is negative for one polarisation and positive for another, and that is the widest of several such stretches. But to count as hyperbolic it has to be larger in size than ε₂ in both, and no such range is 0.05 eV wide. Within that stretch it comes nearest at 1.95 eV, where ε is −1.1 + 27i along a, −2.3 + 25i along b and 2.7 + 27i along c."]}, "run_times": {"this_property": ["r²SCAN single point with independent-particle optics (10 atoms, 405 k-points, 133 bands, k·p interpolation between the k-points): 87 s on 4 vCPUs (AMD EPYC)."]}}